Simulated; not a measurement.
{"formula": "NdFe12B6", "space_group": "R-3m", "property": "orbital make-up of the electronic states", "method": {"name": "r²SCAN, with Löwdin's projections of the states", "program": "our DFT code", "known_error": "In our tests on 61 crystals, our DFT code and VASP agreed within 0.05 eV on a centre and 1 point on a share nine times in ten, but another choice of orbitals often changes a share by 10 to 60% of itself, and typically moves a centre by 0.1 eV, or by 0.3 for an early metal's d and 0.7 for a metal's p."}, "notes": ["Our DFT code projects the states on free atoms' orbitals, made orthogonal by Löwdin's method, and our own script averages over energy, so counts and shares are approximate.", "A shell's centre is the mean energy of the middle 80% of its filled states, over all its element's atoms, and its marks are the means around their 10% and 90% points. Its count includes its share of the bonds, so a formally empty shell has one too.", "Energies are from the Fermi level, and states are counted down to −12 eV, or −17 for Nd 5d and B 2p. A shell may have gaps between its marks, so its centre is a mean and needn't be a level. Weight in a distant band can pull a mark far out, and the centre too.", "Densities of states are of both spins, and are converged to about 5%, except beside narrow peaks and in dips. Those at the Fermi level are averaged over about 0.1 eV, so beside a steep edge they take in its tail.", "The rest of the states lies in shells that aren't named, such as most elements' outer s, or in no orbital, as between the atoms. Most metals' empty p shells aren't projected on, so their neighbours' counts and shares take in part of that weight.", "The d shell of Nd is wide enough to take in part of the neighbours' states, so its weight in the filled states and at the Fermi level can be too high.", "The remaining notes are on the crystal's structure and ground state.", "Nd is calculated as trivalent, with its 4f electrons held in the core, so their moment and levels are left out. Its PAW file is pslibrary's, regenerated with an added f projector that was set by agreement with VASP.", "r²SCAN puts the magnetic metals Cr, Fe and Co too low in energy beside many of their compounds, so one that has been made can seem unstable, most of all where that element is among its competing phases.", "r²SCAN can give a metal moments that are too large, or that the real one lacks, and can choose the wrong order."], "values": {"filled_shells": {"Nd 5d": {"electrons_per_atom": 2.3, "centre_eV": -2.88, "lower_mark_eV": -7.2, "upper_mark_eV": -0.5}, "Fe 3d": {"electrons_per_atom": 6.7, "centre_eV": -2.88, "lower_mark_eV": -5.2, "upper_mark_eV": -1.0}, "B 2p": {"electrons_per_atom": 2.8, "centre_eV": -4.16, "lower_mark_eV": -6.5, "upper_mark_eV": -1.6}}, "states_at_the_fermi_level_per_eV_per_atom": 0.58, "mean_states_per_eV_per_atom_in_ranges_from_the_fermi_level": {"−1.5 to 0 eV": 0.68, "−0.3 to 0 eV": 0.5, "0 to 0.3 eV": 0.59, "0 to 1.5 eV": 0.76}, "shares_at_the_fermi_level_percent": {"Fe 3d": 75, "B 2p": 12, "Nd 5d": 5, "the rest": 7}, "states_at_the_fermi_level_per_eV_per_atom_of_its_element": {"Nd 5d": 0.56, "Fe 3d": 0.7, "B 2p": 0.22}}, "structure": {"cell": {"a": 9.662, "c": 7.471}, "sites": [["Nd", "3a", 0, 0, 0], ["Fe", "18g", 0.3734, 0, 0.5], ["Fe", "18h", 0.0896, 0.9104, 0.3629], ["B", "18h", 0.153, 0.847, 0.6126]], "relaxed_in": "r²SCAN", "starting_structure": "a calculated one from the Materials Project"}, "ground_state": {"method": "r²SCAN", "program": "our DFT code", "energy_above_hull_meV_per_atom": 67, "magnetic_order_without_4f_moments": "ferromagnetic"}, "notes_on_the_results": {"notes": ["Within 1.5 eV of the Fermi level the density of states, per eV and atom and averaged over about 0.1 eV, is highest (1.04) at +0.95 eV. It stays above half of that from −0.13 to +1.48 eV. Within 1.5 eV of the Fermi level it is lowest (0.45) at −0.40 eV."]}, "run_times": {"this_property": ["Our DFT code, r²SCAN single point with density of states (19 atoms, 7×7×7 k-mesh, 12×12×12 k-mesh for the density of states, spin-polarised): 78 s on 16 vCPUs (AMD EPYC)."]}}